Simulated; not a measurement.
{"series": "Cu adatoms at steps of Ti", "what_changes": "the step", "about": "These values are gathered from the members' own records, and the series may have further members that aren't given here. A pair of members is compared in the methods that have both. The methods disagree on it if two put it in opposite orders, each by more than any stated margin, and it's otherwise too close to tell if one is within that margin. Signs are counted likewise. A percentage is null where the mean size is within the margin. Agreement between methods doesn't show that they're right.", "quantities": [{"quantity": "barrier for hopping along the step's foot, in eV", "methods_and_checks": ["Plane-wave PAW in the DFT code. Sites and paths were searched on a learned potential that was corrected to each member's first method, and were converged in every semilocal one, while any hybrid's values are single points. The steps lie only four to six rows apart, and wider terraces weren't tried. That, the slab's thinness and its k-mesh can each move a small value by a large part of itself. A barrier for hopping is the highest saddle on the lowest route that was found from the adatom's lowest site to a copy of it, less that site's energy. Against 5 measured barriers along steps, r²SCAN+rVV10's median error is 35% (0.27 eV), and against 10 measured Ehrlich–Schwoebel barriers it is 0.15 eV (120% of their mean size), with 0.68 eV the worst. PBEsol's are 39% and 136%, and RPBE's 30% and 98%. Always guessing the median measured value would err by 18% and 0.05 eV (44%), so both miss our marks. It was noticed afterwards that one measured descent probably counts from a trap at the step's brink. Counted so, r²SCAN+rVV10's median error falls to 0.10 eV (85%), which still misses. Real steps have kinks, at which descent can be easier."], "members": [{"member": "a B step (with a triangular microfacet) of Ti(0001)", "PBEsol": 0.134, "RPBE": 0.249}, {"member": "an A step (with a square microfacet) of Ti(0001)", "note": "Its own record lists a doubt.", "PBEsol": 0.311, "r²SCAN+rVV10": 0.322, "RPBE": 0.267}], "agreement": {"margin": 0.02, "all methods": {"on_each_member's_sign": {"agree": 2, "disagree": 0}, "on_each_pair's_order": {"agree": 0, "disagree": 0, "too_close_to_tell": 1}}, "RPBE against PBEsol": {"on_each_member's_sign": {"agree": 2, "disagree": 0}, "on_each_pair's_order": {"agree": 0, "disagree": 0, "too_close_to_tell": 1}, "mean_difference": 0.0355, "mean_absolute_difference_as_percent_of_the_mean_size": 35.7, "mean_absolute_difference_in_changes_between_members_as_percent_of_their_mean_size": 89.8}}}, {"quantity": "Ehrlich–Schwoebel barrier, by a hop, in eV", "methods_and_checks": ["Plane-wave PAW in the DFT code. Sites and paths were searched on a learned potential that was corrected to each member's first method, and were converged in every semilocal one, while any hybrid's values are single points. The steps lie only four to six rows apart, and wider terraces weren't tried. That, the slab's thinness and its k-mesh can each move a small value by a large part of itself. An Ehrlich–Schwoebel barrier is the descent's saddle less that of the terrace's hop. Against 5 measured barriers along steps, r²SCAN+rVV10's median error is 35% (0.27 eV), and against 10 measured Ehrlich–Schwoebel barriers it is 0.15 eV (120% of their mean size), with 0.68 eV the worst. PBEsol's are 39% and 136%, and RPBE's 30% and 98%. Always guessing the median measured value would err by 18% and 0.05 eV (44%), so both miss our marks. It was noticed afterwards that one measured descent probably counts from a trap at the step's brink. Counted so, r²SCAN+rVV10's median error falls to 0.10 eV (85%), which still misses. Real steps have kinks, at which descent can be easier."], "members": [{"member": "a B step (with a triangular microfacet) of Ti(0001)", "PBEsol": 0.919, "r²SCAN+rVV10": 0.627, "RPBE": 0.619}, {"member": "an A step (with a square microfacet) of Ti(0001)", "note": "Its own record lists a doubt.", "PBEsol": 0.836, "RPBE": 0.58}], "agreement": {"margin": 0.02, "all methods": {"on_each_member's_sign": {"agree": 2, "disagree": 0}, "on_each_pair's_order": {"agree": 1, "disagree": 0}}, "RPBE against PBEsol": {"on_each_member's_sign": {"agree": 2, "disagree": 0}, "on_each_pair's_order": {"agree": 1, "disagree": 0}, "mean_difference": -0.278, "mean_absolute_difference_as_percent_of_the_mean_size": 31.7, "mean_absolute_difference_in_changes_between_members_as_percent_of_their_mean_size": 53.0}}}, {"quantity": "Ehrlich–Schwoebel barrier, by exchange, in eV", "methods_and_checks": ["Plane-wave PAW in the DFT code. Sites and paths were searched on a learned potential that was corrected to each member's first method, and were converged in every semilocal one, while any hybrid's values are single points. The steps lie only four to six rows apart, and wider terraces weren't tried. That, the slab's thinness and its k-mesh can each move a small value by a large part of itself. An Ehrlich–Schwoebel barrier is the descent's saddle less that of the terrace's hop. Against 5 measured barriers along steps, r²SCAN+rVV10's median error is 35% (0.27 eV), and against 10 measured Ehrlich–Schwoebel barriers it is 0.15 eV (120% of their mean size), with 0.68 eV the worst. PBEsol's are 39% and 136%, and RPBE's 30% and 98%. Always guessing the median measured value would err by 18% and 0.05 eV (44%), so both miss our marks. It was noticed afterwards that one measured descent probably counts from a trap at the step's brink. Counted so, r²SCAN+rVV10's median error falls to 0.10 eV (85%), which still misses. Real steps have kinks, at which descent can be easier."], "members": [{"member": "a B step (with a triangular microfacet) of Ti(0001)", "PBEsol": 0.285, "r²SCAN+rVV10": 0.112, "RPBE": 0.304}, {"member": "an A step (with a square microfacet) of Ti(0001)", "note": "Its own record lists a doubt.", "PBEsol": 0.346, "RPBE": 0.452}], "agreement": {"margin": 0.02, "all methods": {"on_each_member's_sign": {"agree": 2, "disagree": 0}, "on_each_pair's_order": {"agree": 1, "disagree": 0}}, "RPBE against PBEsol": {"on_each_member's_sign": {"agree": 2, "disagree": 0}, "on_each_pair's_order": {"agree": 1, "disagree": 0}, "mean_difference": 0.0625, "mean_absolute_difference_as_percent_of_the_mean_size": 19.8, "mean_absolute_difference_in_changes_between_members_as_percent_of_their_mean_size": 142.6}}}, {"quantity": "energy at the step's foot, from the terrace, in eV", "methods_and_checks": ["Plane-wave PAW in the DFT code. Sites and paths were searched on a learned potential that was corrected to each member's first method, and were converged in every semilocal one, while any hybrid's values are single points. The steps lie only four to six rows apart, and wider terraces weren't tried. That, the slab's thinness and its k-mesh can each move a small value by a large part of itself. It is negative where the step's foot binds the adatom more strongly than the terrace does. It wasn't checked against measurements."], "members": [{"member": "a B step (with a triangular microfacet) of Ti(0001)", "PBEsol": -0.346, "r²SCAN+rVV10": -0.51, "RPBE": -0.322}, {"member": "an A step (with a square microfacet) of Ti(0001)", "note": "Its own record lists a doubt.", "PBEsol": -0.465, "RPBE": -0.452}], "agreement": {"margin": 0.02, "all methods": {"on_each_member's_sign": {"agree": 2, "disagree": 0}, "on_each_pair's_order": {"agree": 1, "disagree": 0}}, "RPBE against PBEsol": {"on_each_member's_sign": {"agree": 2, "disagree": 0}, "on_each_pair's_order": {"agree": 1, "disagree": 0}, "mean_difference": 0.0185, "mean_absolute_difference_as_percent_of_the_mean_size": 4.6, "mean_absolute_difference_in_changes_between_members_as_percent_of_their_mean_size": 9.2}}}, {"quantity": "adsorption energy at the step's foot, in eV", "methods_and_checks": ["Plane-wave PAW in the DFT code. Sites and paths were searched on a learned potential that was corrected to each member's first method, and were converged in every semilocal one, while any hybrid's values are single points. The steps lie only four to six rows apart, and wider terraces weren't tried. That, the slab's thinness and its k-mesh can each move a small value by a large part of itself. An adsorption energy is from the clean slab and the free atom, and is negative where the atom binds. Against 26 measured adsorption energies of metal atoms, nearly all on metals, r²SCAN+rVV10's median error is 26% (0.53 eV; always guessing the measured median gives 15%), and it binds too strongly in 21. That misses our mark of 10%."], "members": [{"member": "a B step (with a triangular microfacet) of Ti(0001)", "PBEsol": -4.225, "r²SCAN+rVV10": -4.188, "RPBE": -3.368}, {"member": "an A step (with a square microfacet) of Ti(0001)", "note": "Its own record lists a doubt.", "PBEsol": -4.359, "r²SCAN+rVV10": -4.35, "RPBE": -3.51}], "agreement": {"margin": 0.02, "all methods": {"on_each_member's_sign": {"agree": 2, "disagree": 0}, "on_each_pair's_order": {"agree": 1, "disagree": 0}}, "r²SCAN+rVV10 against PBEsol": {"on_each_member's_sign": {"agree": 2, "disagree": 0}, "on_each_pair's_order": {"agree": 1, "disagree": 0}, "mean_difference": 0.023, "mean_absolute_difference_as_percent_of_the_mean_size": 0.5, "mean_absolute_difference_in_changes_between_members_as_percent_of_their_mean_size": 20.9}, "RPBE against PBEsol": {"on_each_member's_sign": {"agree": 2, "disagree": 0}, "on_each_pair's_order": {"agree": 1, "disagree": 0}, "mean_difference": 0.853, "mean_absolute_difference_as_percent_of_the_mean_size": 19.9, "mean_absolute_difference_in_changes_between_members_as_percent_of_their_mean_size": 6.0}}}]}